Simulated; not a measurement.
{"formula": "Ag4NiTeO6", "space_group": "P-1", "property": "electric field gradients and quadrupole couplings", "method": {"name": "r²SCAN+U (U = 2.4 eV on Ni)", "program": "our DFT code", "known_error": "In our tests on 74 crystals, none a known magnet or with a U, 83 quadrupole couplings lay typically 10% from the measured ones, but small ones can be far off, and in four salts with nearly degenerate d orbitals Fe's Mössbauer splittings were mostly 1.6 to 3 times too large."}, "notes": ["The gradients are for atoms at rest. Vzz is the tensor's principal value of largest size. A coupling is the size of eQVzz/h, for the isotope's tabulated quadrupole moment Q (Stone, IAEA, INDC(NDS)-0833, 2021). A site's number counts its element's sites in the structure's order.", "Spin–orbit coupling is left out, which can move the gradients at and beside Te. In our tests it moved some heavy elements' by next to nothing, and Bi's in Bi₂Se₃ by over half.", "The gradient at Ni is less sure than the known error says. In our repeats of gradients over 0.3 × 10²¹ V/m² that passed our other checks, our DFT code's and VASP's sizes differed by over a quarter at 17 of 48 sites of Ni and 12 of 44 of Ir, against 4% of all others.", "The gradients are those of the magnetic state, whose order, uneven filling of the orbitals or slight distortion can give a site a gradient or an asymmetry that the structure's symmetry forbids. Where it makes a site's atoms differ, the largest is given. An NQR line leaves out the hyperfine field of that order, which would split it.", "The remaining notes are on the crystal's structure and ground state.", "In our tests on oxides of divalent Mn or Ni, the gap in r²SCAN with a U was mostly too narrow, by up to 1.8 eV.", "r²SCAN+U can choose the wrong magnetic order, or give one to a crystal that really has none."], "caution": "The crystal's structure or ground state is in some doubt; see the notes after the results.", "structure": {"cell": {"a": 5.329, "b": 7.962, "c": 8.112, "alpha": 76.73, "beta": 81.64, "gamma": 85.66}, "sites": [["Ag", "1a", 0, 0, 0], ["Ag", "1h", 0.5, 0.5, 0.5], ["Ag", "2i", 0.0064, 0.6514, 0.3475], ["Ag", "2i", 0.246, 0.0025, 0.6157], ["Ag", "2i", 0.4785, 0.8483, 0.1464], ["Ni", "2i", 0.2586, 0.5768, 0.9198], ["Te", "2i", 0.2269, 0.2697, 0.2331], ["O", "2i", 0.0238, 0.2217, 0.4516], ["O", "2i", 0.0461, 0.801, 0.8677], ["O", "2i", 0.0555, 0.5004, 0.163], ["O", "2i", 0.3709, 0.04, 0.2831], ["O", "2i", 0.4302, 0.3351, 0.0043], ["O", "2i", 0.4985, 0.6342, 0.6945]], "relaxed_in": "r²SCAN+U (U = 2.4 eV on Ni)", "starting_structure": "a guess, made by putting other elements into another crystal's structure, and relaxing or resizing it with learned potentials"}, "values": {"sites": {"Ag1": {"Vzz_1e21_V_per_m2": -17.7, "asymmetry": 0.06}, "Ag2": {"Vzz_1e21_V_per_m2": -17.7, "asymmetry": 0.15}, "Ag3": {"Vzz_1e21_V_per_m2": -17.6, "asymmetry": 0.05}, "Ag4": {"Vzz_1e21_V_per_m2": 11.0, "asymmetry": 0.6}, "Ag5": {"Vzz_1e21_V_per_m2": -17.5, "asymmetry": 0.06}, "Ni": {"Vzz_1e21_V_per_m2": 0.91, "asymmetry": 0.48, "isotope": "61Ni", "quadrupole_coupling_size_MHz": 3.56, "highest_NQR_line_MHz": 1.84}, "Te": {"Vzz_1e21_V_per_m2": -2.05, "asymmetry": 0.21}, "O1": {"Vzz_1e21_V_per_m2": 11.4, "asymmetry": 0.2, "Vzz_axis": "towards a neighbouring Te", "isotope": "17O", "quadrupole_coupling_size_MHz": 7.05, "highest_NQR_line_MHz": 2.1}, "O2": {"Vzz_1e21_V_per_m2": 9.87, "asymmetry": 0.76, "Vzz_axis": "towards a neighbouring Te", "isotope": "17O", "quadrupole_coupling_size_MHz": 6.11, "highest_NQR_line_MHz": 1.68}, "O3": {"Vzz_1e21_V_per_m2": 7.76, "asymmetry": 0.64, "Vzz_axis": "towards a neighbouring Te", "isotope": "17O", "quadrupole_coupling_size_MHz": 4.81, "highest_NQR_line_MHz": 1.35}, "O4": {"Vzz_1e21_V_per_m2": 12.5, "asymmetry": 0.4, "Vzz_axis": "towards a neighbouring Te", "isotope": "17O", "quadrupole_coupling_size_MHz": 7.74, "highest_NQR_line_MHz": 2.26}, "O5": {"Vzz_1e21_V_per_m2": 8.12, "asymmetry": 0.53, "Vzz_axis": "towards a neighbouring Te", "isotope": "17O", "quadrupole_coupling_size_MHz": 5.02, "highest_NQR_line_MHz": 1.44}, "O6": {"Vzz_1e21_V_per_m2": 11.5, "asymmetry": 0.79, "Vzz_axis": "towards a neighbouring Te", "isotope": "17O", "quadrupole_coupling_size_MHz": 7.13, "highest_NQR_line_MHz": 1.95}}}, "ground_state": {"method": "r²SCAN+U", "program": "our DFT code", "energy_above_hull_meV_per_atom": 0, "magnetic_order": "ferromagnetic", "kind_of_order_is_decided_in_this_method": false}, "notes_on_the_results": {"notes": ["By Löwdin's projections, O1's p orbital along the axis of Vzz holds 1.50 electrons, and the two across it 1.80 each on average; O4's p orbital along the axis of Vzz holds 1.49 electrons, and the two across it 1.81 each on average; O6's p orbital along the axis of Vzz holds 1.50 electrons, and the two across it 1.81 each on average. These counts move charge from anions to cations, so they compare only between sites with like neighbours, and to about 0.03 electron. In our tests such counts followed large changes of a gradient, but not always those of about 10%.", "The remaining notes are on the crystal's structure and ground state.", "The crystal's relaxation began in space group Cc with 24 atoms in the primitive cell, and didn't keep that symmetry.", "The magnetic order is undecided, since the lowest states are too close to rank with confidence.", "The gap depends on the order: in r²SCAN+U and on the same k-points, another state, with opposed spins and no net moment, has a gap that is 0.07 eV wider."]}, "run_times": {"this_property": ["Our DFT code, r²SCAN+U single point with electric field gradients (48 atoms, 64 k-points, spin-polarised): 4.9 min on 16 vCPUs (AMD EPYC).", "Our DFT code, r²SCAN+U single point (48 atoms, 64 k-points, spin-polarised): 6.6 min on 16 vCPUs (AMD EPYC).", "Together these used 3.1 vCPU-hours."]}}